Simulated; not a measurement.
{"formula": "BaMgZnS3", "space_group": "Cmcm", "property": "elastic stiffness", "method": {"name": "r²SCAN, from the stresses under strains of about 1% with the atoms relaxed, at 0 K", "program": "dft", "known_error": "In our tests of r²SCAN on semiconductors and insulators without moments, the bulk modulus was typically 6% from the measured one (167 crystals), and the shear modulus 4%, mostly too high (57)."}, "notes": ["The constants are the independent ones, in Voigt's notation, with x along a and y in the plane of a and b.", "The first three moduli are a polycrystal's, as Hill's means of Reuss's and Voigt's bounds, and they give the sound speeds and the Debye temperature. The hydrostatic bulk modulus is a single crystal's, in the limit of zero pressure. The minimum conductivity is Cahill's estimate of what vibrations alone would carry in the same solid fully disordered, at high temperature, and isn't the crystal's.", "An elastically stable crystal can still have unstable vibrations.", "The remaining notes are on the crystal's structure and ground state.", "The gap in r²SCAN is typically 20 to 30% too narrow, by our tests."], "structure": {"cell": {"a": 3.97, "b": 13.571, "c": 9.92}, "sites": [["Ba", "4c", 0, 0.2524, 0.25], ["Mg", "4a", 0, 0, 0], ["Zn", "4c", 0, 0.5325, 0.25], ["S", "4c", 0, 0.9361, 0.25], ["S", "8f", 0, 0.3737, 0.5575]], "relaxed_in": "r²SCAN", "starting_structure": "a calculated one from the Alexandria database"}, "values": {"bulk_modulus_GPa": 51.5, "shear_modulus_GPa": 27.9, "young_modulus_GPa": 70.8, "poisson_ratio": 0.27, "elastically_stable": true, "elastic_constants_GPa": {"C11": 109, "C12": 35.2, "C13": 30.4, "C22": 92.0, "C23": 25.1, "C33": 85.1, "C44": 12.8, "C55": 34.8, "C66": 37.7}, "density_g_per_cm3": 4.02, "hydrostatic_bulk_modulus_GPa": 51.0, "bulk_modulus_bounds_GPa": [51.0, 52.0], "shear_modulus_bounds_GPa": [25.6, 30.1], "universal_anisotropy_index": 0.9, "bulk_over_shear_modulus": 1.85, "young_moduli_along_x_y_z_GPa": [90.3, 77.6, 73.7], "linear_compressibilities_along_x_y_z_per_TPa": [4.7, 6.88, 8.04], "longitudinal_sound_speed_km_per_s": 4.7, "transverse_sound_speed_km_per_s": 2.63, "mean_sound_speed_km_per_s": 2.93, "debye_temperature_K": 310, "minimum_lattice_thermal_conductivity_W_per_m_K": 0.7}, "ground_state": {"method": "r²SCAN", "program": "dft", "energy_above_hull_meV_per_atom": 35, "magnetic_order": "none"}, "run_times": {"this_property": ["r²SCAN relaxation in a fixed cell for the elastic constants, 7 runs (12 atoms, 80 k-points): from 6 s to 12 s (both of those: 4 steps) on 16 vCPUs (AMD EPYC), summing to 64 s."]}}